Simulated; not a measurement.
{"series": "Capture at the levels of v_As–H_i in zinc-blende GaAs", "what_changes": "the charge", "about": "These values are gathered from the members' own records, and the series may have further members that aren't given here. A pair of members is compared in the methods that have both. The methods disagree on it if two put it in opposite orders, each by more than any stated margin, and it's otherwise too close to tell if one is within that margin. Signs are counted likewise. A percentage is null where the mean size is within the margin. Agreement between methods doesn't show that they're right.", "quantities": [{"quantity": "the level above the valence band, in eV", "methods_and_checks": ["DFT, in supercells of 120 to 224 sites, with the screened hybrid HSE06, r²SCAN with 1/ε∞ of exact exchange (DD-r²SCAN), the middle-range hybrid HISS and plain r²SCAN. Each has its own band edges and its own curves, along the line between the two charges' minima. A small v is a vacancy. HSE06's levels passed their lab check, missing 55 measured ones, mostly in Si, Ge and GaN, by 0.13 eV on average (10% of the gap), while HISS's and r²SCAN's failed it. HSE06's differences within a host missed by 0.14 eV, nearly their own mean size, its only three in oxides were about 0.4 eV too shallow, and no gate oxide or silicon nitride was checked."], "members": [{"member": "(+2/+1)", "note": "+1 is never the stable charge. Its own record has further notes.", "HSE06": 0.8, "DD-r²SCAN": 0.74, "r²SCAN": 0.52}, {"member": "(+1/0)", "note": "+1 is never the stable charge. Its own record has further notes.", "HSE06": 0.3, "DD-r²SCAN": 0.36, "HISS": 0.62, "r²SCAN": 0.12}, {"member": "(0/-1)", "note": "-1 is never the stable charge. Its own record has further notes.", "HSE06": 1.2, "HISS": 1.43, "r²SCAN": 0.94}, {"member": "(-1/-2)", "note": "-1 is never the stable charge. Its own record has further notes. The search for starts, in HSE06 or r²SCAN, met a state well under its own lowest v_As–H_i(-2), at this charge or another, in which the host had rearranged further or another defect had formed. That state wasn't taken as a start.", "HSE06": 1.06, "DD-r²SCAN": 1.01, "HISS": 1.23, "r²SCAN": 0.79}]}, {"quantity": "the mean of the two charges' relaxation energies, in eV", "methods_and_checks": ["DFT, in supercells of 120 to 224 sites, with the screened hybrid HSE06, r²SCAN with 1/ε∞ of exact exchange (DD-r²SCAN), the middle-range hybrid HISS and plain r²SCAN. Each has its own band edges and its own curves, along the line between the two charges' minima. A small v is a vacancy. These missed their lab check: 20 in HSE06, mostly in GaN, were too large by 0.17 eV on average (53% of their mean), as an offset and not a factor, though changes within a host were good to 28%."], "members": [{"member": "(+2/+1)", "note": "+1 is never the stable charge. Its own record has further notes."}, {"member": "(+1/0)", "note": "+1 is never the stable charge. Its own record has further notes. HSE06's, DD-r²SCAN's, HISS's and r²SCAN's rest on an extended curve."}, {"member": "(0/-1)", "note": "-1 is never the stable charge. Its own record has further notes. HSE06's, DD-r²SCAN's, HISS's and r²SCAN's rest on an extended curve."}, {"member": "(-1/-2)", "note": "-1 is never the stable charge. Its own record has further notes."}]}, {"quantity": "the classical barrier to capturing an electron, in eV, where the level is in the gap and the curves give one under 2.5", "methods_and_checks": ["DFT, in supercells of 120 to 224 sites, with the screened hybrid HSE06, r²SCAN with 1/ε∞ of exact exchange (DD-r²SCAN), the middle-range hybrid HISS and plain r²SCAN. Each has its own band edges and its own curves, along the line between the two charges' minima. A small v is a vacancy. These missed their lab check: half of 16 in HSE06 were 0.12 to 2.3 eV where the measured activation energy is under 0.09, so a high one doesn't show that the real capture is slow."], "members": [{"member": "(+2/+1)", "note": "+1 is never the stable charge. Its own record has further notes.", "r²SCAN": 0.01}, {"member": "(+1/0)", "note": "+1 is never the stable charge. Its own record has further notes.", "r²SCAN": 0.04}, {"member": "(0/-1)", "note": "-1 is never the stable charge. Its own record has further notes.", "HSE06": 0.06, "DD-r²SCAN": 0.05, "HISS": 0.03}, {"member": "(-1/-2)", "note": "-1 is never the stable charge. Its own record has further notes."}]}, {"quantity": "the classical barrier to capturing a hole, in eV, where the level is in the gap and the curves give one under 2.5", "methods_and_checks": ["DFT, in supercells of 120 to 224 sites, with the screened hybrid HSE06, r²SCAN with 1/ε∞ of exact exchange (DD-r²SCAN), the middle-range hybrid HISS and plain r²SCAN. Each has its own band edges and its own curves, along the line between the two charges' minima. A small v is a vacancy. These missed their lab check: half of 16 in HSE06 were 0.12 to 2.3 eV where the measured activation energy is under 0.09, so a high one doesn't show that the real capture is slow."], "members": [{"member": "(+2/+1)", "note": "+1 is never the stable charge. Its own record has further notes. DD-r²SCAN's rests on an extended curve.", "HSE06": 0.04, "DD-r²SCAN": 0.02, "HISS": 0.09, "r²SCAN": 0.0}, {"member": "(+1/0)", "note": "+1 is never the stable charge. Its own record has further notes. HSE06's, DD-r²SCAN's and r²SCAN's rest on an extended curve.", "DD-r²SCAN": 0.08, "HISS": 0.04}, {"member": "(0/-1)", "note": "-1 is never the stable charge. Its own record has further notes. HSE06's is not found, as the level stops moving. r²SCAN's rests on an extended curve."}, {"member": "(-1/-2)", "note": "-1 is never the stable charge. Its own record has further notes. HSE06's rests on an extended curve."}]}]}